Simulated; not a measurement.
{"formula": "TaMoRh6", "space_group": "P-6m2", "property": "relaxed structure and formation energy", "method": {"name": "r²SCAN", "program": "dft", "known_error": "On alloys and other crystals with few anions or none in our tests, it missed measured formation enthalpies by 0.05 eV per atom and volumes by 1.5% on average. Its competing phases and elements may have used any of our builds. Put on one zero, their energies agreed within 0.13 meV per atom in nine of ten, but about one magnetic run in fifty ended in another state."}, "notes": ["A learned potential took the relaxation's first steps, and DFT finished it. No distortion of lower symmetry was looked for, except any that an order of spins or orbitals brings, so the crystal may be unstable against one.", "The values with spin–orbit coupling rest on a further run, with no atom moved. All the others leave it out.", "The hull is built from a list of measured and predicted phases of these elements, in the same method. Most of those were relaxed by a learned potential and then loosely by DFT, which in a few left the potential's cell as it was.", "In our tests the cohesive energies of 22 transition metals missed by 0.4 eV per atom on average, and a compound carries its elements' errors in proportion.", "The states at the Fermi level are averaged over about 0.1 eV.", "A label such as Rh1 counts that element's sites, in the structure's order.", "The formation energy is relative to bcc Ta, bcc Mo and fcc Rh.", "Our list of phases has no other structure of this formula, so none was compared."], "structure": {"cell": {"a": 5.481, "c": 4.369}, "sites": [["Ta", "1a", 0, 0, 0], ["Mo", "1d", "1/3", "2/3", 0.5], ["Rh", "3j", 0.4996, 0.5004, 0], ["Rh", "3k", 0.8305, 0.1695, 0.5]], "relaxed_in": "r²SCAN", "before_relaxation": {"source": "a guess, made by putting other elements into a known structure and scaling its cell", "space_group": "P-6m2", "cell": {"a": 5.501, "c": 4.422}, "sites": [["Ta", "1a", 0, 0, 0], ["Mo", "1d", "1/3", "2/3", 0.5], ["Rh", "3j", 0.5044, 0.4956, 0], ["Rh", "3k", 0.8254, 0.1746, 0.5]]}}, "values": {"formation_energy_eV_per_atom": -0.449, "energy_above_hull_meV_per_atom": 7, "cohesive_energy_eV_per_atom": 6.23, "band_gap_eV": 0.0, "states_at_fermi_level_per_eV_per_atom": 0.6, "unenhanced_sommerfeld_coefficient_mJ_per_K2_per_mol_of_atoms": 1.42, "density_g_per_cm3": 13.06, "volume_Å3_per_atom": 14.21, "magnetic_order": "none", "formation_energy_with_spin_orbit_eV_per_atom": -0.448, "band_gap_with_spin_orbit_eV": 0.0, "states_at_fermi_level_with_spin_orbit_per_eV_per_atom": 0.6, "dimensions_of_bonding": 3, "is_polar": false, "nearest_neighbours_Å": {"Rh–Rh": 2.69, "Mo–Rh": 2.7, "Ta–Rh": 2.71}, "neighbours": {"Ta": "12 Rh (6 at 2.71 and 6 at 2.74 Å) [anticuboctahedron]", "Mo": "12 Rh (6 at 2.70 and 6 at 2.74 Å) [anticuboctahedron]", "Rh1": "8 Rh (4 at 2.69, 2 at 2.73 and 2 at 2.75 Å), 2 Mo at 2.70 Å and 2 Ta at 2.74 Å [anticuboctahedron]", "Rh2": "8 Rh (6 at 2.69 and 2 at 2.79 Å), 2 Ta at 2.71 Å and 2 Mo at 2.74 Å [anticuboctahedron]"}, "shortest_distances_of_other_pairs_Å": {"Ta–Mo": 3.85}, "lowest_mixture_of_other_formulas": [{"formula": "MoRh3", "space_group": "P6_3/mmc", "share_of_atoms": 0.5, "formation_energy_eV_per_atom": -0.262, "structure_is_from": "the Materials Project"}, {"formula": "TaRh3", "space_group": "Pm-3m", "share_of_atoms": 0.5, "formation_energy_eV_per_atom": -0.649, "structure_is_from": "the Materials Project"}], "energy_above_that_mixture_meV_per_atom": 7}, "notes_on_the_results": {"notes": ["No lower state came from starting with parallel or opposed spins."]}, "run_times": {"relaxation_and_ground_state": ["The learned potential PET-MAD, first guess at the structure, which DFT may not use (8 atoms): 10 s on 4 vCPUs (AMD EPYC).", "r²SCAN single point, 10 runs (8 atoms): from 8 s (384 k-points, light settings) to 46 s (392 k-points, spin-polarised, light settings) on 4 vCPUs, summing to 3.6 min.", "r²SCAN single point, 2 runs (16 atoms, spin-polarised, light settings): 17 s (192 k-points) and 19 s (196 k-points) on 16 vCPUs.", "r²SCAN relaxation (8 atoms, 441 k-points, 5 steps): 24 s on 4 vCPUs (Intel Xeon).", "r²SCAN single point with band energies (8 atoms, 441 k-points, bands at 166 k-points): 30 s on 4 vCPUs (Intel Xeon).", "r²SCAN single point with density of states (8 atoms, 189 k-points, 1,512-point k-mesh for the density of states): 12 s on 4 vCPUs (AMD EPYC).", "r²SCAN+SOC single point with density of states (8 atoms, 189 k-points, 1,512-point k-mesh for the density of states): 13 s on 16 vCPUs (AMD EPYC).", "Together these used 33 vCPU-minutes."]}}